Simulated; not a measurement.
{"formula": "Mn3TiO6", "space_group": "P1", "property": "Bader charges", "method": {"name": "r²SCAN+U (U = 1.7 eV on Mn and 1.4 eV on Ti), with Bader's analysis of the density", "program": "our DFT code", "known_error": "In our tests on over 100 crystals, our DFT code's and VASP's mean charges of an element differed by 0.01 e in the median, and by about 0.3 e at most, in perchlorates, where our DFT code's match a calculation with all the electrons."}, "notes": ["Sites are numbered by element in the order of the structure's list, and are given only where an element's atoms differ by 0.05 e or more.", "A Bader charge is not an oxidation state: in a salt it's usually smaller, and in an alloy it also counts how the atoms share the space.", "Our own script averages the atoms' charges, and gives any maximum of the density on a bond between two like atoms of a non-metal or metalloid to those atoms.", "The remaining notes are on the crystal's structure and ground state.", "In our tests on oxides, the gap in r²SCAN with a U missed measured ones by 0.5 eV on average, and was about as often too wide as too narrow.", "r²SCAN+U can choose the wrong magnetic order, or give one to a crystal that really has none.", "With a U, an order of the d orbitals can distort a crystal far more than it really does."], "values": {"mean_charges_e": {"Mn": 1.74, "Ti": 2.37, "O": -1.26}, "charges_of_unlike_sites_e": {"Mn1": 1.81, "Mn2": 1.81, "Mn3": 1.8, "Mn4": 1.59, "Mn5": 1.6, "Mn6": 1.81, "O1": -1.26, "O2": -1.27, "O3": -1.26, "O4": -1.28, "O5": -1.27, "O6": -1.26, "O7": -1.24, "O8": -1.29, "O9": -1.29, "O10": -1.23, "O11": -1.24, "O12": -1.27}, "mean_basin_volumes_Å3": {"Mn": 9.0, "Ti": 6.8, "O": 12.6}}, "structure": {"cell": {"a": 6.001, "b": 6.006, "c": 6.075, "alpha": 93.05, "beta": 91.7, "gamma": 91.95}, "sites": [["Mn", "1a", 0, 0, 0], ["Mn", "1a", 0.1125, 0.1483, 0.5004], ["Mn", "1a", 0.2653, 0.6188, 0.8072], ["Mn", "1a", 0.4765, 0.3258, 0.1616], ["Mn", "1a", 0.5952, 0.8406, 0.2829], ["Mn", "1a", 0.7535, 0.5136, 0.6513], ["Ti", "1a", 0.0364, 0.5776, 0.2371], ["Ti", "1a", 0.5455, 0.0715, 0.7313], ["O", "1a", 0.1025, 0.2783, 0.1261], ["O", "1a", 0.144, 0.5069, 0.5248], ["O", "1a", 0.2282, 0.9957, 0.775], ["O", "1a", 0.3358, 0.6624, 0.117], ["O", "1a", 0.4132, 0.1157, 0.4198], ["O", "1a", 0.4971, 0.3969, 0.8115], ["O", "1a", 0.5959, 0.7785, 0.628], ["O", "1a", 0.6526, 0.0451, 0.0196], ["O", "1a", 0.739, 0.5097, 0.3112], ["O", "1a", 0.8365, 0.2064, 0.6467], ["O", "1a", 0.9594, 0.6761, 0.9139], ["O", "1a", 0.9754, 0.8925, 0.3035]], "relaxed_in": "r²SCAN+U (U = 1.7 eV on Mn and 1.4 eV on Ti)", "starting_structure": "a calculated one from the Alexandria database"}, "ground_state": {"method": "r²SCAN+U", "program": "our DFT code", "energy_above_hull_meV_per_atom": 74, "magnetic_order": "ferromagnetic"}, "notes_on_the_results": {"notes": ["The remaining notes are on the crystal's structure and ground state.", "The crystal's relaxation began in space group R-3 with 20 atoms in the primitive cell, and didn't keep that symmetry.", "The gap depends on the magnetic order: on the k-points of the final runs in r²SCAN+U, an order with opposed spins at +7.5 meV per Mn has a gap about 0.3 eV wider than the given order's."]}, "run_times": {"this_property": ["Our DFT code, r²SCAN+U single point with Bader charges (20 atoms, 180 k-points, spin-polarised): 99 s on 16 vCPUs (AMD EPYC)."]}}